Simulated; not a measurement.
{"formula": "C12H12N4O4Zn", "space_group": "P-1", "property": "orbital make-up of the electronic states", "method": {"name": "r²SCAN+rVV10, with Löwdin's projections of the states", "program": "our DFT code", "known_error": "In our tests on 61 crystals, our DFT code and VASP agreed within 0.05 eV on a centre and 1 point on a share nine times in ten, but another choice of orbitals often changes a share by 10 to 60% of itself, and typically moves a centre by 0.1 eV, or by 0.3 for an early metal's d and 0.7 for a metal's p."}, "notes": ["Our DFT code projects the states on free atoms' orbitals, made orthogonal by Löwdin's method, and our own script averages over energy, so counts and shares are approximate.", "A shell's centre is the mean energy of the middle 80% of its filled states, over all its element's atoms, and its marks are the means around their 10% and 90% points. Its count includes its share of the bonds, so a formally empty shell has one too.", "What a shell has below the lowest energy that is counted, as in the 2s bands of N, O and F, is left out, so its count can be short.", "In our tests against measurement (in arXiv:1505.05245 and arXiv:2007.11150), r²SCAN put the d states of Zn and Cd 1.6 to 3.2 eV too high.", "Energies are from the valence-band top, and states are counted down to −12 eV, or −17 for Zn 3d. A shell may have gaps between its marks, so its centre is a mean and needn't be a level. Weight in a distant band can pull a mark far out, and the centre too.", "The shares of the highest filled and the lowest empty state are means over any states that are degenerate with them. Those within 0.3 eV can differ, since a flatter band nearby can outweigh that state.", "The rest of the states lies in shells that aren't named, such as most elements' outer s, or in no orbital, as between the atoms. Most metals' empty p shells aren't projected on, so their neighbours' counts and shares take in part of that weight.", "The remaining notes are on the crystal's structure and ground state.", "The gap in r²SCAN+rVV10 is typically 20 to 30% too narrow, by our tests."], "structure": {"cell": {"a": 6.805, "b": 7.077, "c": 13.75, "alpha": 99.54, "beta": 91.65, "gamma": 93.16}, "sites": [["Zn", "2i", 0.2299, 0.3266, 0.2518], ["C", "2i", 0.0135, 0.9797, 0.6721], ["C", "2i", 0.0735, 0.6711, 0.6006], ["C", "2i", 0.1472, 0.0565, 0.6132], ["C", "2i", 0.2075, 0.7368, 0.5385], ["C", "2i", 0.2339, 0.9844, 0.0963], ["C", "2i", 0.246, 0.9339, 0.5438], ["C", "2i", 0.3018, 0.8211, 0.0413], ["C", "2i", 0.3948, 0.0083, 0.4793], ["C", "2i", 0.4027, 0.124, 0.8579], ["C", "2i", 0.4288, 0.4106, 0.9938], ["C", "2i", 0.4883, 0.7634, 0.0639], ["C", "2i", 0.48, 0.9618, 0.8068], ["O", "2i", 0.0343, 0.3885, 0.1314], ["O", "2i", 0.1077, 0.6006, 0.2542], ["O", "2i", 0.4246, 0.4329, 0.3664], ["O", "2i", 0.4591, 0.492, 0.7634], ["N", "2i", 0.0132, 0.5577, 0.1727], ["N", "2i", 0.0236, 0.2101, 0.3337], ["N", "2i", 0.3403, 0.0924, 0.1711], ["N", "2i", 0.4395, 0.4758, 0.6728], ["H", "2i", 0.0678, 0.927, 0.2751], ["H", "2i", 0.0415, 0.5191, 0.5994], ["H", "2i", 0.0897, 0.0336, 0.0811], ["H", "2i", 0.1743, 0.2108, 0.622], ["H", "2i", 0.208, 0.74, 0.982], ["H", "2i", 0.2839, 0.6347, 0.4875], ["H", "2i", 0.2591, 0.1658, 0.8364], ["H", "2i", 0.29, 0.4366, 0.9579], ["H", "2i", 0.3731, 0.1583, 0.474], ["H", "2i", 0.3791, 0.9239, 0.4048], ["H", "2i", 0.3986, 0.8709, 0.7459], ["H", "2i", 0.395, 0.3806, 0.0672]], "relaxed_in": "r²SCAN+rVV10", "starting_structure": "a measured one from the Crystallography Open Database"}, "values": {"filled_shells": {"Zn 3d": {"electrons_per_atom": 10.0, "centre_eV": -4.77, "lower_mark_eV": -6.2, "upper_mark_eV": -3.5}, "C 2p": {"electrons_per_atom": 2.8, "centre_eV": -4.94, "lower_mark_eV": -9.3, "upper_mark_eV": -1.6}, "O 2p": {"electrons_per_atom": 4.5, "centre_eV": -3.88, "lower_mark_eV": -8.5, "upper_mark_eV": -0.6}, "N 2p": {"electrons_per_atom": 3.1, "centre_eV": -5.19, "lower_mark_eV": -9.0, "upper_mark_eV": -1.2}, "H 1s": {"electrons_per_atom": 0.7, "centre_eV": -5.69, "lower_mark_eV": -9.9, "upper_mark_eV": -2.9}}, "shares_within_0.3_eV_of_the_valence_band_top_percent": {"O 2p": 56, "N 2p": 22, "Zn 3d": 3, "C 2p": 2, "the rest": 17}, "shares_within_0.3_eV_of_the_conduction_band_bottom_percent": {"N 2p": 40, "O 2p": 28, "C 2p": 27, "H 1s": 1, "the rest": 5}, "shares_of_the_highest_filled_state_percent": {"O 2p": 56, "N 2p": 22, "Zn 3d": 2, "C 2p": 2, "the rest": 17}, "shares_of_the_lowest_empty_state_percent": {"C 2p": 51, "N 2p": 31, "O 2p": 13, "H 1s": 1, "the rest": 5}}, "ground_state": {"method": "r²SCAN+rVV10", "program": "our DFT code", "energy_above_hull_meV_per_atom": 365, "magnetic_order": "none"}, "run_times": {"this_property": ["Our DFT code, r²SCAN+rVV10 single point with density of states (66 atoms, 48 k-points, 256-point k-mesh for the density of states): 2.8 min on 16 vCPUs (AMD EPYC)."]}}